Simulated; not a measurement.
{"formula": "Hg3FeO2F6", "space_group": "R-3m", "property": "a calculation that gave no result", "of": {"calculation": "the spins' linear response", "settings": {"transition": "Curie", "functional": "r2SCAN"}}, "method": {"name": "the spins' linear response, for the crystal as relaxed in r²SCAN+U+rVV10 (U = 2.5 eV on Fe)", "program": "dft"}, "notes": ["The remaining notes are on the crystal's structure and ground state.", "r²SCAN+U+rVV10 can choose the wrong magnetic order, or give one to a crystal that really has none."], "caution": "The crystal's structure or ground state is in some doubt; see the notes after the results.", "structure": {"cell": {"a": 7.257, "c": 10.74}, "sites": [["Hg", "9d", 0.5, 0, 0.5], ["Fe", "3b", 0, 0, 0.5], ["O", "6c", 0, 0, 0.163], ["F", "18h", 0.1269, 0.8731, 0.6012]], "relaxed_in": "r²SCAN+U+rVV10 (U = 2.5 eV on Fe)", "starting_structure": "a calculated one, made by putting other elements into a structure from the Materials Project or the Crystallography Open Database and relaxing it with the learned potential PET-OMat"}, "ground_state": {"method": "r²SCAN+U+rVV10", "program": "dft", "energy_above_hull_meV_per_atom": 65, "magnetic_order": "ferromagnetic"}, "notes_on_the_results": {"notes": ["The calculation in r²SCAN gave no ordering temperature. The response leaves out the U with which the crystal was relaxed. The response couldn't be completed, as happens where a moment dies on the finer mesh or the state is unstable, so there are no values.", "The remaining notes are on the crystal's structure and ground state.", "The ground state's Fermi level lies about 0.5 eV below a gap of about 1.2 eV, with 1 hole between them for every 12 atoms.", "The crystal comes out as a metal with its U, which suits insulators: a U favours moments, and an order of charges or orbitals that would open a gap can be missed."]}, "run_times": {"this_calculation": ["r²SCAN single point (12 atoms, 108 k-points, spin-polarised, light settings): 40 s on 4 vCPUs (Intel Xeon).", "r²SCAN single point with exchange couplings, stopped by an error (12 atoms, 9×9×9 k-mesh, spin-polarised): 8.1 min on 16 vCPUs (Intel Xeon).", "Together these used 2.2 vCPU-hours."]}}